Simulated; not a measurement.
{"formula": "Ba2Fe2OSe2F2", "space_group": "I4/mmm", "property": "Bader charges", "method": {"name": "r²SCAN, with Bader's analysis of the density", "program": "our DFT code", "known_error": "In our tests on over 100 crystals, our DFT code's and VASP's mean charges of an element differed by 0.01 e in the median, and by about 0.3 e at most, in perchlorates, where our DFT code's match a calculation with all the electrons."}, "notes": ["A Bader charge is not an oxidation state: in a salt it's usually smaller, and in an alloy it also counts how the atoms share the space.", "Our own script averages the atoms' charges, and gives any maximum of the density on a bond between two like atoms of a non-metal or metalloid to those atoms.", "The remaining notes are on the crystal's structure and ground state.", "r²SCAN can choose the wrong magnetic order, or give one to a crystal that really has none.", "r²SCAN puts the magnetic metals Cr, Fe and Co too low in energy beside many of their compounds, so this crystal's energy above the hull may be too high."], "caution": "The crystal's structure or ground state is in some doubt; see the notes after the results.", "structure": {"cell": {"a": 4.175, "c": 19.726}, "sites": [["Ba", "4e", 0, 0, 0.1695], ["Fe", "4c", 0, 0.5, 0], ["O", "2a", 0, 0, 0], ["Se", "4e", 0, 0, 0.4116], ["F", "4d", 0, 0.5, 0.25]], "relaxed_in": "r²SCAN", "starting_structure": "a measured one from the Crystallography Open Database"}, "values": {"mean_charges_e": {"Ba": 1.59, "Fe": 1.15, "O": -1.35, "Se": -1.21, "F": -0.85}, "mean_basin_volumes_Å3": {"Ba": 23.8, "Fe": 11.2, "O": 13.2, "Se": 29.9, "F": 14.5}}, "ground_state": {"method": "r²SCAN", "program": "our DFT code", "energy_above_hull_meV_per_atom": 31, "magnetic_order": "antiferromagnetic"}, "notes_on_the_results": {"notes": ["The remaining notes are on the crystal's structure and ground state.", "Without a U, the gap in r²SCAN of a compound with moments on an open d shell can be several times too narrow."]}, "run_times": {"this_property": ["Our DFT code, r²SCAN single point with Bader charges (36 atoms, 98 k-points, spin-polarised): 56 s on 16 vCPUs (AMD EPYC)."]}}